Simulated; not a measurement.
{"formula": "Y12Fe6Sn", "space_group": "Im-3", "property": "electric field gradients and quadrupole couplings", "method": {"name": "r²SCAN", "program": "dft", "known_error": "In our tests on 74 crystals, none a known magnet or with a U, 83 quadrupole couplings lay typically 10% from the measured ones, but small ones can be far off, and in four salts with nearly degenerate d orbitals Fe's Mössbauer splittings were mostly 1.6 to 3 times too large."}, "notes": ["The gradients are for atoms at rest. Vzz is the tensor's principal value of largest size.", "Spin–orbit coupling is left out, which can move the gradients at and beside Sn. In our tests it moved some heavy elements' by next to nothing, and Bi's in Bi₂Se₃ by over half.", "The gradients are those of the magnetic state, whose order, uneven filling of the orbitals or slight distortion can give a site a gradient or an asymmetry that the structure's symmetry forbids. Where it makes a site's atoms differ, the largest is given.", "The remaining notes are on the crystal's structure and ground state.", "r²SCAN puts the magnetic metals Cr, Fe and Co too low in energy beside many of their compounds, so one that has been made can seem unstable, most of all where that element is among its competing phases.", "r²SCAN can give a metal moments that are too large, or that the real one lacks, and can choose the wrong order."], "caution": "Some of these results are doubtful; see the notes after them.", "structure": {"cell": {"a": 9.835}, "sites": [["Y", "24g", 0, 0.1941, 0.297], ["Fe", "12e", 0.1108, 0, 0.5], ["Sn", "2a", 0, 0, 0]], "relaxed_in": "r²SCAN", "starting_structure": "a calculated one from the Alexandria database"}, "values": {"sites": {"Y": {"Vzz_1e21_V_per_m2": -6.42, "asymmetry": 0.27}, "Fe": {"Vzz_1e21_V_per_m2": -5.1, "asymmetry": 0.25, "Vzz_axis": "along ⟨100⟩"}, "Sn": {"Vzz_1e21_V_per_m2": 0.0}}}, "ground_state": {"method": "r²SCAN", "program": "dft", "energy_above_hull_meV_per_atom": 94, "magnetic_order": "ferromagnetic"}, "notes_on_the_results": {"notes": ["By Löwdin's projections, Fe's d orbitals hold 6.84 electrons, and dxy + dx²−y² − (dxz + dyz)/2 − dz² is 0.00, with z along the axis of Vzz. These counts move charge from anions to cations, so they compare only between sites with like neighbours, and to about 0.03 electron. A positive imbalance makes Vzz more positive, but uneven p orbitals, which aren't counted, often outweigh it.", "At Y, a coarser mesh of k-points may change the gradient by up to a quarter, or by 0.04 × 10²¹ V/m² where it is small."]}, "run_times": {"this_property": ["r²SCAN single point with electric field gradients, 2 runs (19 atoms, spin-polarised): 33 s (6×6×6 k-mesh) and 68 s (8×8×8 k-mesh) on 16 vCPUs (AMD EPYC).", "r²SCAN single point (19 atoms, 6×6×6 k-mesh, spin-polarised): 46 s on 16 vCPUs (AMD EPYC).", "Together these used 39 vCPU-minutes."]}}